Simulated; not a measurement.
{"formula": "Cs2NpS2Cl2", "space_group": "I4/mmm", "property": "band gap", "method": {"name": "HSE06, without phonons or spin–orbit coupling", "program": "dft", "known_error": "We have no test on such magnets, and in our tests on four magnetic dioxides of actinides HSE06 missed the measured gap by 0.3 eV on average."}, "notes": ["Whether the gap is direct is judged in the zone of the magnetic cell, which is twice as large as the crystal's primitive cell and folds its bands.", "Spin–orbit coupling, which is left out, splits a partly filled f shell, and may change this gap markedly.", "The remaining notes are on the crystal's structure and ground state.", "A partly filled 5f shell has several states in r²SCAN, and a calculation can end in one that is up to 0.1 eV per atom above the lowest, with another gap and another ranking of the magnetic orders.", "The ground state's moments on neptunium are the spins alone, without the orbital moments that spin–orbit coupling brings. The real moments on neptunium, and their order, may be quite different, or they may vanish.", "r²SCAN puts the filled 5f levels of neptunium too high and the empty ones too low, so the real gap may be much wider than r²SCAN's.", "r²SCAN+rVV10 can choose the wrong magnetic order, or give one to a crystal that really has none."], "caution": "Some of these results are doubtful; see the notes after them.", "structure": {"cell": {"a": 5.261, "c": 17.358}, "sites": [["Cs", "4e", 0, 0, 0.358], ["Np", "2a", 0, 0, 0], ["S", "4c", 0, 0.5, 0], ["Cl", "4e", 0, 0, 0.1574]], "relaxed_in": "r²SCAN+rVV10", "starting_structure": "a calculated one from the Alexandria database"}, "values": {"band_gap_eV": 1.75, "gap_type": "direct", "least_direct_gap_eV": 1.75, "band_gap_with_spin_orbit_eV": null}, "ground_state": {"method": "r²SCAN+rVV10", "program": "dft", "energy_above_hull_meV_per_atom": 53, "band_gap_eV": 0.98, "band_gap_with_spin_orbit_eV": 0.92, "magnetic_order": "antiferromagnetic", "kind_of_order_is_decided_in_this_method": false}, "notes_on_the_results": {"notes": ["HSE06's state is the lower of two that were found with the d or f orbitals filled differently, by 14 meV per atom.", "HSE06 with spin–orbit coupling isn't set up here for magnets. The change that the coupling makes in r²SCAN+rVV10 would leave a gap of 1.69 eV, but what it does to this partly filled shell there needn't hold in HSE06.", "The remaining notes are on the crystal's structure and ground state.", "The magnetic order is undecided, since the states that were compared may fill their orbitals differently."]}, "run_times": {"this_property": ["HSE06 single point with band energies, 2 runs (14 atoms, 16 k-points, bands at 3 k-points, spin-polarised): 4.0 to 9.4 min each on 16 vCPUs (Intel Xeon).", "PBEsol+U single point, 3 runs (14 atoms, 9 k-points, spin-polarised): 16 s to 1.8 min each on 4 vCPUs (Intel Xeon), summing to 2.3 min.", "PBEsol+U search for the lowest filling of the orbitals (14 atoms, 9 k-points, spin-polarised, light settings): 2.6 min on 4 vCPUs (Intel Xeon).", "Together these used 3.9 vCPU-hours."]}}